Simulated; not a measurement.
{"formula": "Sr4PdPt", "space_group": "I4_1/amd", "property": "electric field gradients and quadrupole couplings", "method": {"name": "r²SCAN", "program": "dft", "known_error": "In our tests on 74 crystals, 83 quadrupole couplings of various elements lay typically 10% from the measured ones, and within 25% four times in five, though small ones can be far off."}, "notes": ["Spin–orbit coupling is left out, which can move the gradients at and beside Pt. In our tests it moved some heavy elements' by next to nothing, and Bi's in Bi₂Se₃ by over half."], "caution": "Some of these results are doubtful; see the notes after them.", "values": {"sites": null}, "structure": {"origin_choice": 2, "cell": {"a": 7.407, "c": 14.789}, "sites": [["Sr", "16f", 0.2532, 0, 0], ["Pd", "4a", 0, 0.75, 0.125], ["Pt", "4b", 0, 0.25, 0.375]], "relaxed_in": "r²SCAN", "starting_structure": "a calculated one from the Alexandria database"}, "ground_state": {"method": "r²SCAN", "program": "dft", "energy_above_hull_meV_per_atom": 28, "magnetic_order": "none"}, "notes_on_the_results": {"notes": ["The gradients are for atoms at rest. Vzz is the tensor's principal value of largest size, in 10²¹ V/m², and η its asymmetry. None is given as a value, since a gradient at Pt didn't settle.", "The gradient at Pt didn't settle, since its Vzz of about +0.03 changes by 0.22 on a coarser mesh of k-points.", "Vzz at other sites: Sr +0.37 (with η = 0.87, so of unsure sign), Pd −0.05. Vzz at Pd is unsure, since it changes much with the k-points.", "At another element's site that isn't called unsure, a coarser mesh of k-points may change the gradient by up to a quarter, or by 0.04 × 10²¹ V/m² where it is small.", "The remaining notes are on the crystal's structure and ground state.", "Spin–orbit coupling takes the ground state's density of states at the Fermi level from 0.14 to 0.09 per eV per atom."]}, "run_times": {"this_property": ["r²SCAN single point with electric field gradients (12 atoms, 432 k-points, 800 eV cutoff): 20 s on 16 vCPUs (AMD EPYC).", "r²SCAN single point with electric field gradients (12 atoms, 245 k-points, 800 eV cutoff): 1.8 min on 4 vCPUs (Intel Xeon).", "Together these used 12 vCPU-minutes."]}}